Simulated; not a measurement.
{"formula": "La4Ni3Ir", "space_group": "Pmm2", "property": "optical response and colour of a metal", "method": {"name": "r²SCAN", "program": "dft", "known_error": "In our tests on 21 metals, its reflectance near 633 nm missed the measured one by 4 percentage points in the median, but by 19 to 28 in copper, TiN and AuAl₂, and in an earlier test by 38 in VN."}, "notes": ["The spectrum is that of independent particles, without local fields or spin–orbit coupling. The free electrons' damping isn't calculated, but taken as 0.1 eV. The transitions between bands are smeared by 0.1 eV, and their lifetimes, which would smooth peaks and dips, are left out.", "A reflectance is a flat surface's at normal incidence, and the colour is that of its mirror reflection in daylight. They and ε are means over polarisations. The film is free-standing and has that mean ε, and the sunlight is AM1.5G. The sphere is far smaller than the wavelength, and a value for a range is a mean over photon energy.", "r²SCAN misplaces the f levels of La, so the transitions from or to them are unreliable.", "The lowest plasmon is taken as the first energy at which ε₁ rises through zero with an ε₂ under 2, or under 5 if that zero is sharp. The strongest peak of energy loss can lie far higher. Over 8 eV ε₁ often grazes zero, so the plasmon can be many eV wide, and another zero could have counted. Its energy hasn't been tested against measurement."], "structure": {"cell": {"a": 3.908, "b": 4.304, "c": 10.985}, "sites": [["La", "1a", 0, 0, 0], ["La", "1b", 0, 0.5, 0.2698], ["La", "1c", 0.5, 0, 0.5031], ["La", "1d", 0.5, 0.5, 0.7726], ["Ni", "1a", 0, 0, 0.704], ["Ni", "1b", 0, 0.5, 0.567], ["Ni", "1c", 0.5, 0, 0.2206], ["Ir", "1d", 0.5, 0.5, 0.054]], "relaxed_in": "r²SCAN", "starting_structure": "a calculated one from the Alexandria database"}, "values": {"unscreened_plasma_energy_of_free_electrons_eV": 4.2, "least_unscreened_plasma_energy_over_polarisations_eV": 3.12, "polarisation_of_plasmon_and_onset": "along b", "lowest_plasmon_eV": 10.78, "interband_onset_eV": null, "reflectance_percent": {"450 nm": 55, "550 nm": 58, "633 nm": 57, "650 nm": 57}, "permittivity_at_633_nm": {"ε1": -0.47, "ε2": 24}, "interband_ε2": {"0.5 eV": 42, "0.75 eV": 26, "1 eV": 24, "1.25 eV": 25, "1.5 eV": 26, "2 eV": 24, "3 eV": 15, "5 eV": 7.0}, "plasmonic_quality_−ε1/ε2_at_633_nm": 0.02, "colour_CIELAB": {"L*": 80, "a*": -1, "b*": 2, "C*": 3}, "sunlight_absorbed_by_an_opaque_piece_percent": 41, "daylight_through_a_10_nm_film_percent": 20, "width_of_hyperbolic_range_eV": 0.0, "absorption_of_a_small_sphere_in_water_um2_per_um3": {"400 to 700 nm": 14, "700 to 1350 nm": 5.0}, "mean_interband_ε2_from_800_to_2500_nm": 27}, "ground_state": {"method": "r²SCAN", "program": "dft", "energy_above_hull_meV_per_atom": 22, "magnetic_order": "none"}, "notes_on_the_results": {"notes": ["The free electrons' plasma energy is 4.20 eV (4.5 along a, 4.8 along b and 3.1 along c). The plasmon is given for light polarised along b, where the crystal conducts best. With the transitions between bands, the lowest plasmon lies at 10.78 eV, where that polarisation's ε₁ rises through zero and ε₂, with the free electrons' part, is 1.1.", "For light polarised along b, the ε₂ of the transitions between bands is already over 1 at 0.3 eV, the lowest energy that is looked at, so no onset is given. A clear window, in which it stays under 1 just above the plasmon, is looked for only where the plasmon lies under 5 eV.", "At 633 nm, by axis, ε is −2.1 + 26i along a, −3.1 + 22i along b and 3.8 + 25i along c. Depending on the polarisation, it reflects 59% along a, 58% along b and 55% along c, a contrast of 5 points by the unrounded values.", "The absorption of a small sphere of it in water has no strong, clear peak between 0.5 and 5 eV, but rises to 76 μm² per μm³ by 5 eV. The sphere's plasmon needs ε₁ near −3.5 and a small ε₂.", "From 0.92 eV to 2.19 eV, ε₁ is negative for one polarisation and positive for another. But to count as hyperbolic it has to be larger in size than ε₂ in both, and no such range is 0.05 eV wide. Within that stretch it comes nearest at 1.02 eV, where ε is 0.10 + 26i along a, −10 + 32i along b and 6.2 + 19i along c."]}, "run_times": {"this_property": ["r²SCAN single point with independent-particle optics (8 atoms, 336 k-points, 168-point k-mesh for the optics, 182 bands, k·p interpolation between the k-points): 2.7 min on 4 vCPUs (AMD EPYC)."]}}